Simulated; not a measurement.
{"step": "Rh(CH2CHCH2)2* + H* → Rh(CH2CHCH2)* + CH3CHCH2*", "face": "MnP-type RhSi(011)", "about": "Part of a network of reactions for the thermal atomic layer deposition of RhSi on itself. The slab was cut from the crystal at rev-vdW-DF2's lattice (a = 5.570, b = 3.107, c = 6.393 Å), and is 7.0 Å thick, with its lowest 50% of atoms held and Si outermost. In rev-vdW-DF2 it had the lowest surface energy of 38 endings of 9 low-index faces that aren't polar, each in its smallest cell, at chemical potentials midway between those of the film's equilibria with its two neighbouring solids. In rev-vdW-DF2's tests of this slab with Cl, CO and an adatom, a finer k-mesh than the energies' moved an energy of adsorption by up to 0.02 eV (1.2%), and more held layers by 0.05 eV (3.8%), where the percentages are of those energies' mean size. The film is taken to be this form of the crystal, though it may grow in another, or be amorphous.", "method": "Plane-wave PAW DFT in our DFT code. rev-vdW-DF2 made the structures and vibrations, from starts that learned potentials proposed, and r²SCAN+rVV10, optB88-vdW and RPBE are single points on those structures. optB88-vdW is close kin to rev-vdW-DF2, so their agreement shows little, and RPBE has no dispersion, so it binds large fragments too weakly. A star marks what is adsorbed. Each fragment is alone in its cell on a clean face, where a film that grows is crowded and rough. Energies are electronic, with no zero-point energy unless they say so. The slab is Rh48Si48, with its lowest 48 atoms held, in a cell of 1.58 nm² by 25 Å, with a dipole correction. Its k-mesh is 2×2 shifted for structures and 2×2 shifted for energies, which are extrapolated from a Gaussian smearing of 0.2 eV. Each energy had a search for lower electronic states. rev-vdW-DF2's also tested for a magnet, and the other methods have spin only where it found one. Wavenumbers are with the slab held still, so by the reduced mass the stretch of a bond to one of its atoms is too low, by up to about half where that atom is much the lighter. Reactants and products are each at their lowest found, and apart, from runs that aren't among those timed here. Atoms count as bonded within 1.22 times the sum of their covalent radii plus 0.1 Å, and hollows of different stacking aren't told apart.", "search": "The learned potential PET-MAD began 32 scans, and refined the lowest. Another learned potential climbed from 32 copies of the lowest tops. DFT tried 1 of the lowest paths, and a lower one may exist. Moves between sites and conformers are taken to be faster than the step. One calculator jumped between all these structures, which is the likely cause of any warning on its trajectory's energy.", "known_errors": ["Against 15 barriers of small molecules on Ru, Rh, Ir and NiAl, derived from measurements (three are those of functionals that match molecular beams, one of them RPBE), the mean absolute error was 0.41 eV (46% of the mean size) in rev-vdW-DF2, 0.50 (55%) in r²SCAN+rVV10, 0.35 (39%) in optB88-vdW and 0.16 (18%) in RPBE. On average rev-vdW-DF2 put the 7 from the gas 0.56 eV (77%) too low, the 5 splittings on the surface 0.29 eV (31%) too low and the 3 recombinations 0.28 eV (22%) too high. In rev-vdW-DF2, 29 differences between them of over 0.2 eV (0.87 on average) were 58% off, and 86% had the right sign. So rev-vdW-DF2 missed our pass mark (0.2 eV and 25%, with differences under 50% off and 85% right in sign). RPBE met it. Trends between faces are barely tested. No measured case had a halogen, a precursor or a large ligand, or was on Mo or a silicide.", "In all 26 whole reactions that were checked against tabulated enthalpies (of metal halides, carbonyls and RuO₄), all four methods put the way from the gaseous precursor to the film too far uphill, by a mean 1.6 to 1.9 eV a molecule (47% to 57% of the mean size). Their spread doesn't show this error, and how it's shared among the steps is unknown.", "A random 162 steps were searched again on PET-MAD alone, about three times as hard and from another seed. In rev-vdW-DF2 its top was over 0.1 eV lower (about 14% of a typical barrier) in 24, and that much higher in 11. Only 10 of the lower ones were converged saddles that lead to the products, and those were at most 0.5 eV lower.", "As a test of the program alone, VASP made r²SCAN+rVV10 single points on the same structures for 1099 steps of smaller fragments without spin. Its barriers differed from our DFT code's by a mean 0.004 eV (0.6% of their mean size), and by at most 0.03."], "outcome": "The top is a saddle that was converged on DFT's forces, with a negative curvature along its mode. DFT relaxations from its two sides gave the structures before and after it. Those could stop at 0.05 eV/Å, so either may be a shelf and no true minimum. It's the highest point of a path of several stages, not all of which DFT followed.", "top_above_the_reactants_eV": {"rev-vdW-DF2": 0.87, "r²SCAN+rVV10": 1.05, "optB88-vdW": 0.84, "RPBE": 0.65, "range": "0.40 eV, 47% of their mean size (0.21 eV without RPBE)"}, "reaction_energy_eV": {"rev-vdW-DF2": -0.46, "r²SCAN+rVV10": -0.41, "optB88-vdW": -0.51, "RPBE": -0.82, "range": "0.41 eV, 75% of their mean size (0.10 eV without RPBE)", "signs": "agree"}, "rates": {"about": "By transition-state theory, at kT/h over the highest in free energy of the top and the two sides, with no tunnelling, diffusion or count of equivalent paths. Where two fragments meet, a constant is per site, and is to be multiplied by both coverages. The adsorbate's atoms vibrate harmonically on a rigid slab, with imaginary modes and those under 50 cm⁻¹ raised to that, which understates the entropy of what is loosely bound.", "°C": [200, 300, 400], "forward": {"rev-vdW-DF2_zero_point_change_to_the_top_eV": 0.01, "rev-vdW-DF2_prefactor_over_the_top_at_300_°C_per_s": "1.1e+14", "log10_rate_constant_per_s": {"rev-vdW-DF2": [4.6, 6.3, 7.5], "r²SCAN+rVV10": [2.6, 4.7, 6.2], "optB88-vdW": [4.9, 6.6, 7.7], "RPBE": [7.0, 8.3, 9.2], "range": [4.4, 3.6, 3.0], "range_without_RPBE": [2.3, 1.9, 1.5]}}, "backward": {"rev-vdW-DF2_zero_point_change_to_the_top_eV": -0.07, "rev-vdW-DF2_prefactor_over_the_top_at_300_°C_per_s": "9.2e+12", "log10_rate_constant_per_s": {"rev-vdW-DF2": [-0.5, 1.9, 3.6], "r²SCAN+rVV10": [-1.9, 0.7, 2.6], "optB88-vdW": [-0.7, 1.7, 3.5], "RPBE": [-2.0, 0.7, 2.6], "range": [1.5, 1.2, 1.0], "range_without_RPBE": [1.4, 1.2, 1.0]}}}, "in_rev-vdW-DF2": {"apart": {"Rh(CH2CHCH2)2*": "Rh to 4 Rh and 2 Si; C to 1 Si (×2)", "H*": "H to 1 Si", "Rh(CH2CHCH2)*": "Rh to 4 Rh and 2 Si", "CH3CHCH2*": "C to 1 Si (×2)"}, "along_the_path": {"before": {"eV_against_the_top_on_the_structures_mesh": -0.63, "parting_Rh1–C13_Å": 2.07, "forming_C15–H18_Å": 1.1, "bonded": "Rh to 3 Rh and 3 Si; C to 1 Si (×2)"}, "top": {"eV_against_the_top_on_the_structures_mesh": 0.0, "parting_Rh1–C13_Å": 3.02, "forming_C15–H18_Å": 1.1, "bonded": "Rh to 4 Rh and 2 Si; C to 1 Si (×2)"}, "after": {"eV_against_the_top_on_the_structures_mesh": -0.2, "parting_Rh1–C13_Å": 3.92, "forming_C15–H18_Å": 1.11, "bonded": "Rh to 4 Rh and 2 Si; C to 1 Si"}}, "at_the_top": {"bonds_to_the_slab_Å": {"Rh1–Si(s)": [2.41, 2.42], "Rh1–Rh(s)": [2.7, 2.8, 2.82, 2.97], "C2–Si(s)": [1.94], "C10–Si(s)": [2.01]}, "own_bonds_Å": {"Rh1–C5": 2.16, "C2–C5": 1.5, "Rh1–C7": 2.2, "C5–C7": 1.41, "C10–C13": 1.43, "C13–C15": 1.48}, "bader_charge_e": -1.21, "bader_charges_e": {"Rh1": -0.22, "C2": -0.57, "C5": -0.08, "C7": -0.11, "C10": -0.49, "C13": -0.06, "C15": 0.02}, "work_function_eV": {"clean": 4.84, "with_it": 4.19}, "d_band_centre_of_the_bonded_atoms_when_clean_eV": -2.06, "largest_move_of_a_slab_atom_Å": 0.48, "wavenumbers_cm-1": "109i 61 87 89 109 118 129 143 157 178 214 233 336 344 381 417 426 505 582 663 701 746 843 861 866 892 934 942 957 973 1038 1129 1147 1178 1207 1321 1353 1360 1388 1391 1417 1430 1474 2868 2898 2949 2976 2982 3021 3021 3024 3054 3098 3155", "structure_Å": "Rh1 0.00 0.00 0.96; C2 2.28 -1.27 2.37; H3 2.15 -2.28 2.77; H4 3.28 -0.89 2.63; C5 1.15 -0.35 2.76; H6 0.40 -0.76 3.44; C7 1.16 1.04 2.51; H8 2.06 1.51 2.10; H9 0.53 1.72 3.09; C10 -3.06 2.03 2.23; H11 -4.14 1.94 2.39; H12 -2.67 3.03 2.45; C13 -2.26 0.94 2.72; H14 -1.24 1.14 3.02; C15 -2.88 -0.35 3.11; H16 -3.70 -0.63 2.43; H17 -3.36 -0.22 4.11; H18 -2.17 -1.18 3.18; Si(s) 0.11 -0.08 -1.45; Rh(s) -2.19 -0.35 -0.78; Rh(s) 2.13 1.08 -0.80; Rh(s) -0.51 2.18 -0.55; Rh(s) -0.15 -2.36 -0.54; Si(s) 1.98 -1.28 0.45; Si(s) -2.79 1.84 0.24"}}, "run_times": ["a search for a fragment's poses with the learned potential PET-MAD (113 atoms): 980 s on 16 vCPUs (AMD EPYC).", "a search for a step's saddles with the learned potential PET-MAD (114 atoms): 2,139 s on 16 vCPUs (AMD EPYC).", "rev-vdW-DF2 search for a saddle and its ends in our DFT code, with the learned potential PET-MAD choosing the steps (114 atoms): 901 s on 16 vCPUs (AMD EPYC).", "rev-vdW-DF2 relaxation of a slab in our DFT code (96 atoms): 34 s on 16 vCPUs (AMD EPYC).", "rev-vdW-DF2 single point on a slab in our DFT code, with a search for lower electronic states, 3 runs (96 to 114 atoms): 30 to 726 s each on 16 vCPUs (AMD EPYC, Intel Xeon).", "r²SCAN+rVV10 single point on a slab in our DFT code, with a search for lower electronic states, 2 runs (96 to 114 atoms): 138 to 256 s each on 16 vCPUs (AMD EPYC, Intel Xeon).", "optB88-vdW single point on a slab in our DFT code, with a search for lower electronic states, 2 runs (96 to 114 atoms): 26 to 41 s each on 16 vCPUs (AMD EPYC).", "RPBE single point on a slab in our DFT code, with a search for lower electronic states, 2 runs (96 to 114 atoms): 19 to 24 s each on 16 vCPUs (AMD EPYC).", "searches for saddles and their ends with a learned potential, and not DFT (114 atoms): 33 s on one shared H100.", "rev-vdW-DF2 force constants of an adsorbate by finite differences in our DFT code, 3 runs (114 atoms): 732 to 3,229 s each on 16 vCPUs (AMD EPYC, Intel Xeon)."]}